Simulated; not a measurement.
{"formula": "MoSeS", "space_group": "P-6m2", "property": "point defect", "of": {"defect": "interstitial H"}, "method": {"name": "HSE06 supercell at one k-point, with the atoms held where r²SCAN+rVV10 left them after a search in PBEsol, and corrected for its size", "program": "VASP 6.6.1, with our DFT code for the band gap and the permittivities, and pydefect 0.10.1 for the correction", "known_error": "Hydrogen's levels were 0.09 eV from measured ones on average in eight semiconductors."}, "notes": ["Charges from +1 to −1 were calculated, in a supercell of 54 atoms whose images lie 9.7 Å apart. There, at one mean-value k-point, away from Γ, VASP relaxed 13 defect structures with PBEsol, and then, with r²SCAN+rVV10, the best at each charge that the defect held. A relaxation stops, often at its first step in the second functional, once it is predicted to gain under 4 meV more in the first or 8 meV in the second, and that gain is counted. One that runs out of steps may have up to 50 meV left. The size correction (after Kumagai and Oba) uses a static permittivity of 6.4 to 15.8 by axis.", "Only its likeliest places were calculated, so a lower one may have been missed. Only the nearest neighbours are listed, so longer bonds may be left out.", "A shallow level's depth isn't the hybrid's own, since the model takes its mass and permittivity from the study in r²SCAN."], "caution": "Some of these results are doubtful; see the notes after them.", "values": {"host_band_gap_eV": 0.99, "stable_charges": [1, 0], "transition_levels": [{"charges": "+1/0", "above_valence_band_eV": 0.93, "below_conduction_band_eV": 0.06, "kind": "shallow donor"}]}, "structure": {"cell": {"a": 3.237, "c": 12.766}, "sites": [["Mo", "1a", 0, 0, 0], ["Mo", "1d", "1/3", "2/3", 0.5], ["Se", "2g", 0, 0, 0.3683], ["S", "2h", "1/3", "2/3", 0.1204]], "relaxed_in": "r²SCAN+rVV10", "starting_structure": "a calculated one from the Alexandria database"}, "ground_state": {"method": "r²SCAN+rVV10", "program": "our DFT code", "energy_above_hull_meV_per_atom": 13, "magnetic_order": "none"}, "notes_on_the_results": {"notes": ["VASP then ran HSE06 on two of the defect's structures and on the perfect cell, with the atoms held. Those are the states that were stable in r²SCAN or might become so, and the hybrid hasn't tested any other charge. The valence-band top is the perfect cell's highest level, moved by r²SCAN's step from its k-point to the true top, and the gap of 1.0 eV is HSE06's by our DFT code.", "As the Fermi level rises through the gap, the defect's charge goes from +1 to 0. (+1/0) is shallow: no deeper state of its electron was found, and a hydrogen-like model with a calculated band mass of 0.61 free-electron masses binds it by roughly 0.061 eV. No negative state was found to be stable in the gap.", "Counting from the valence-band top, the study from r²SCAN+rVV10's energies, in the same gap, has (+1/0) shallow, about 0.061 eV from the conduction-band bottom by a hydrogen-like model.", "At a charge of +1, it has 3 Mo at 1.86 to 1.89 Å.", "At a charge of 0, HSE06 leaves a force of 0.8 eV/Å, net of any in the perfect cell, on an atom of a localised state that misses being stable by 0.42 eV, so that state might gain up to some tenths of an eV by relaxing.", "The remaining notes are on the crystal's structure and ground state.", "At its size, the gap in r²SCAN+rVV10 is typically 20 to 40% too narrow, by our tests, and can be under half the real one."]}, "run_times": {"this_property": ["Our DFT code, r²SCAN single point, 2 runs (6 atoms): 5 s (98 k-points) and 7 s (432 k-points) on 4 vCPUs (AMD EPYC).", "Our DFT code, r²SCAN single point with band energies, 3 runs (6 atoms): from 6 s (300 k-points, bands at 13 k-points) to 13 s (300 k-points, bands at 124 k-points) on 4 vCPUs (AMD EPYC), summing to 30 s.", "Our DFT code, HSE06 single point with band energies (6 atoms, 243 k-points, bands at 2 k-points): 40 s on 16 vCPUs (AMD EPYC).", "Our DFT code, HSE06 single point (6 atoms, 243 k-points): 28 s on 16 vCPUs (AMD EPYC).", "Our DFT code, r²SCAN DFPT Γ-point phonons, permittivity and Born charges with their ground state (6 atoms, 300 k-points, further k-points of its own for the field's response): 24 s on 16 vCPUs (AMD EPYC).", "pydefect, finite-size charge corrections, 18 runs: 2 to 4 s each on 4 vCPUs (AMD EPYC), summing to 42 s.", "Its runs, timed or not, include those on the perfect crystal, and the semilocal search for the defect's structures."]}}